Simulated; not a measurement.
{"formula": "ZrFe6P4", "space_group": "P-6m2", "property": "surface energy and work function", "of": {"face": "(2 0 -2 1)", "terminations": ["P, with 2 P at 0.21 Å beneath it as cut", "FeP, with Fe at 0.35 Å beneath it as cut"]}, "method": {"name": "r²SCAN on a slab", "program": "dft", "known_error": "In our r²SCAN tests on four faces of Fe and Ni, work functions were 0.25 to 1.0 eV too low, and Fe's mean surface energy matched measurement; other magnets' are untested."}, "notes": ["The slab was started in the crystal's magnetic order, and no other was tried at the face.", "The surface stress is rough: in our test on one face of a metal, it went from 0.8 to 1.9 N/m with the mesh and the thickness.", "The moments are sizes, for each element's outermost atoms, however deep those lie. Each is within a sphere whose radius is about 0.4 of its atom's shortest bond, so a change in that bond at the face changes the value by that alone.", "The slab's two sides differ, so its energy and stress are their means, and any pair of numbers is in the order of the terminations.", "The slab is bare and stoichiometric. A learned potential (PET-OMat) chose its cut and starting positions, from which r²SCAN relaxed it, with its middle held. A reconstruction may have been missed, and no other thickness was tried.", "The remaining notes are on the crystal's structure and ground state.", "r²SCAN puts the magnetic metals Cr, Fe and Co too low in energy beside many of their compounds, so one that has been made can seem unstable, most of all where that element is among its competing phases.", "r²SCAN can give a metal moments that are too large, or that the real one lacks, and can choose the wrong order."], "caution": "The crystal's structure or ground state is in some doubt; see the notes after the results.", "values": {"mean_surface_energy_J_per_m2": 1.63, "work_function_eV": [4.52, 4.3], "mean_tensile_surface_stress_averaged_over_directions_N_per_m": 0.2, "outer_atoms_move_out_from_slab_middle_A": [{"P": 0.14}, {"Fe": -0.04, "P": 0.24}], "moment_within_spheres_of_topmost_atoms_μB": [{"Fe": 2.61}, {"Fe": 2.13}], "their_moment_within_spheres_in_the_crystal_μB": [{"Fe": 2.1}, {"Fe": 1.2}]}, "structure": {"cell": {"a": 6.533, "c": 3.547}, "sites": [["Zr", "1a", 0, 0, 0], ["Fe", "3j", 0.5407, 0.4593, 0], ["Fe", "3k", 0.2025, 0.7975, 0.5], ["P", "1c", "1/3", "2/3", 0], ["P", "3k", 0.8171, 0.1829, 0.5]], "relaxed_in": "r²SCAN", "starting_structure": "a guess, made by putting other elements into another crystal's structure, and relaxing or resizing it with learned potentials", "slab": {"atoms": 66, "thickness_A": 13.3, "surface_cell": {"a": 6.53, "b": 9.64, "gamma": 70.2}}}, "ground_state": {"method": "r²SCAN", "program": "dft", "energy_above_hull_meV_per_atom": 45, "magnetic_order": "antiferromagnetic"}, "notes_on_the_results": {"notes": ["The cut breaks 20.2 Fe–P (2.19 to 2.39 Å), 16.9 Fe–Fe (2.47 to 2.72 Å), 11.8 Zr–Fe (2.88 to 3.30 Å), 5.1 Zr–P (2.71 to 2.74 Å) and 1.7 Zr–Zr (3.55 Å) bonds per nm², for the two new faces together.", "The remaining notes are on the crystal's structure and ground state.", "In its magnetic order, a distortion shifts atoms by up to 0.03 Å, which is averaged out in the structure that is given."]}, "run_times": {"this_property": ["The learned potential PET-OMat, first guess at the structure, which DFT may not use (22 atoms): 12 s on 4 vCPUs (Intel Xeon).", "The learned potential PET-OMat, screening and relaxations of candidate slabs, 4 runs: from 52 s (at most 96 atoms, 1 face) to 2.4 min (at most 96 atoms, 5 faces) on 16 vCPUs (AMD EPYC), summing to 7.0 min.", "r²SCAN relaxation in a fixed cell, 5 runs (spin-polarised, cell with vacuum): from 2.4 min (44 atoms, 36 k-points, 9 steps) to 17 min (88 atoms, 18 k-points, 12 steps) on 16 vCPUs, summing to 34 min.", "r²SCAN single point, 9 runs (spin-polarised): from 55 s (22 atoms, 810 k-points) to 15 min (22 atoms, 1,215 k-points) on 16 vCPUs (AMD EPYC), summing to 45 min.", "Together these used 23 vCPU-hours.", "These runs were for 5 cuts of its faces together."]}}